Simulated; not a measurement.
{"formula": "LiTiCl4", "space_group": "P2/m", "property": "altermagnetism and spin splitting", "method": {"name": "r²SCAN+U+rVV10 (U = 1.4 eV on Ti)", "program": "dft", "known_error": "Its classing of a given order agreed with a second analysis for all 137 antiferromagnets in our tests, so it is as sure as the calculated order and structure."}, "notes": ["The remaining notes are on the crystal's structure and ground state.", "In our tests on five chlorides and bromides, the gap in r²SCAN with a U was up to 1.5 eV too narrow.", "r²SCAN+U+rVV10 can choose the wrong magnetic order, or give one to a crystal that really has none.", "A U can give moments to a compound with one d electron that really has none, as it does the metal SrVO₃, and VO₂, whose ions really pair."], "structure": {"cell": {"a": 6.187, "b": 3.607, "c": 5.79, "beta": 90.07}, "sites": [["Li", "1a", 0, 0, 0], ["Ti", "1e", 0.5, 0.5, 0], ["Cl", "2m", 0.3403, 0, 0.2402], ["Cl", "2n", 0.1846, 0.5, 0.7686]], "relaxed_in": "r²SCAN+U+rVV10 (U = 1.4 eV on Ti)", "starting_structure": "a calculated one from the Alexandria database"}, "values": {"is_altermagnet": false, "largest_spin_moment_within_a_sphere_μB": 0.81}, "ground_state": {"method": "r²SCAN+U+rVV10", "program": "dft", "energy_above_hull_meV_per_atom": 0, "magnetic_order": "antiferromagnetic"}, "notes_on_the_results": {"notes": ["In the calculated order, spins are opposed in all of the Ti–Ti pairs at 3.61 Å. The real crystal's pattern can be another.", "It isn't an altermagnet, since a translation takes one spin's atoms to the other's, which makes the two spins' bands the same at every k-point. None of the orders that were searched is one."]}}